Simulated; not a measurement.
{"formula": "SrCa3O4", "space_group": "Pm-3m", "property": "point defect", "of": {"defect": "La on Ca's site"}, "method": {"name": "HSE06 supercell at one k-point, with the atoms held where r²SCAN left them after a search in PBEsol, and corrected for its size", "program": "VASP 6.6.1, with our DFT code for the band gap and the permittivities, and pydefect 0.10.1 for the correction"}, "notes": ["VASP then ran HSE06 on four of the defect's structures and on the perfect cell, with the atoms held. Those are the states that were stable in r²SCAN or might become so, with any other spin that lay lowest in PBEsol but that neither of the two could hold, and the hybrid hasn't tested any other charge. The valence-band top is the perfect cell's highest level, moved by r²SCAN's step from its k-point to the true top, and the gap of 5.0 eV is HSE06's by our DFT code.", "Only the nearest neighbours are listed, so longer bonds may be left out.", "The remaining notes are on the crystal's structure and ground state.", "The gap in r²SCAN is typically 20 to 30% too narrow, by our tests."], "caution": "Some of these results are doubtful; see the notes after them.", "values": {"host_band_gap_eV": 5.03, "stable_charges": null, "transition_levels": [{"charges": "+1/0", "above_valence_band_eV": null, "below_conduction_band_eV": null}]}, "structure": {"cell": {"a": 4.901}, "sites": [["Sr", "1a", 0, 0, 0], ["Ca", "3c", 0, 0.5, 0.5], ["O", "1b", 0.5, 0.5, 0.5], ["O", "3d", 0.5, 0, 0]], "relaxed_in": "r²SCAN", "starting_structure": "a calculated one from the Materials Project"}, "ground_state": {"method": "r²SCAN", "program": "our DFT code", "energy_above_hull_meV_per_atom": 45, "magnetic_order": "none"}, "notes_on_the_results": {"notes": ["Charges from +1 to −3 were calculated, in a supercell of 64 atoms whose images lie 9.8 Å apart. There, at one mean-value k-point, away from Γ, VASP relaxed 18 defect structures with PBEsol, and then, with r²SCAN, the best at each charge that the defect held. A relaxation stops, often at its first step in the second functional, once it is predicted to gain under 4 meV more in the first or 8 meV in the second, and that gain is counted. One that runs out of steps may have up to 50 meV left. The size correction (after Kumagai and Oba) uses a static permittivity of 18.2.", "The study in r²SCAN has these doubts. At a charge of 0 the electron settles on La, whose empty 4f levels r²SCAN puts too low, so that charge's energy and levels aren't settled. At a charge of −2 the electron settles on La, whose empty 4f levels r²SCAN puts too low, so that charge's energy and levels aren't settled. Whether a charge more negative than 0 is stable isn't known, since that turns on an energy that this method can't give. The hybrid ran only on its structures, so a level beside a charge of 0 and −2 isn't settled here either.", "As the Fermi level rises through the gap, the defect's charge seems to go from +1 to 0. (+1/0) isn't settled: at a charge of 0, the study in r²SCAN, with self-interaction taken out, traps its electron, and the hybrid binds it less than that study does, and by under 0.6 eV if at all, on a structure from that study. It isn't known whether the defect can turn negative.", "Counting from the valence-band top, the study from r²SCAN's energies, in the same gap, has (+1/0) at 4.71 eV; (0/−2) unsettled at 5.02 eV. That study's energy at a charge of 0 isn't plain r²SCAN's, whose self-interaction tends to spread a carrier. The trapped electron's energy is taken from its orbital, as calculated in the same structure without that carrier. Not all of that study's levels are settled.", "At a charge of +1, it has 6 O at 2.44 Å, where Ca had 6 O at 2.45 Å.", "With self-interaction taken out, the study in r²SCAN traps an electron 0.31 eV from the conduction-band bottom, at a charge of 0. Methods can differ by half an eV or more on such a carrier, even on one structure.", "Where La has a partly filled d or f shell, its levels are less sure, since its structures and spins come from semilocal functionals, and a hybrid too can misplace such a shell. At a charge of −1 the extra electrons spread widely from each of the search's usual starting structures that settled in PBEsol, whose conduction band lies too low. So three distorted starting structures were relaxed again at a k-point where that band lies 1.17 eV higher. None gave a settled structure with those electrons localised in the gap. A DX centre isn't ruled out.", "These further numbers aren't settled. A state at a charge of 0 isn't counted, since a carrier is bound less than in r²SCAN with its self-interaction taken out. If it is counted, then by HSE06's own states, at +1, 0 and −2, (+1/0) lies 0.02 eV inside the conduction band. At a charge of 0 another structure lies 0.05 eV lower, but there a carrier has a wide orbital, which in so small a cell gains too much by exchange with itself.", "HSE06 often makes so wide a gap too narrow, by a few tenths of an eV or, in the widest, by over 2 eV, so levels may lie further from one edge or both than is given, and one just inside the true gap may be missed."], "on_the_method": {"known_error": "Twenty donors' levels were 0.13 eV from measured ones on average, but the eight deeper than 0.1 eV were 0.3 off and the worst 1.2."}}, "run_times": {"this_property": ["Our DFT code, r²SCAN single point (8 atoms, 5×5×5 k-mesh): 4 s on 4 vCPUs (Intel Xeon 6975P-C).", "Our DFT code, HSE06 single point (8 atoms, 54 k-points): 6 s on 16 vCPUs (Intel Xeon).", "Our DFT code, r²SCAN single point with band energies (8 atoms, 256 k-points, bands at 4 k-points): 6 s on 4 vCPUs (Intel Xeon 6975P-C).", "Our DFT code, r²SCAN DFPT Γ-point phonons, permittivity and Born charges with their ground state (8 atoms, 5×5×5 k-mesh, further k-points of its own for the field's response): 37 s on 4 vCPUs (Intel Xeon Platinum 8375C).", "pydefect, finite-size charge corrections, 28 runs: 2 to 3 s each on 4 vCPUs, summing to 74 s.", "Its runs, timed or not, include those on the perfect crystal, and the semilocal search for the defect's structures."]}}